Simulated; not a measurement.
{"formula": "RbY(TeO3)2", "space_group": "Pnma", "property": "electric field gradients and quadrupole couplings", "method": {"name": "r²SCAN", "program": "dft", "known_error": "In our tests on 74 crystals, 83 quadrupole couplings of various elements lay typically 10% from the measured ones, and within 25% four times in five, though small ones can be far off."}, "notes": ["The gradients are for atoms at rest. Vzz is the tensor's principal value of largest size. A coupling is the size of eQVzz/h, for the isotope's tabulated quadrupole moment Q (Stone, IAEA, INDC(NDS)-0833, 2021). A site's number counts its element's sites in the structure's order.", "Spin–orbit coupling is left out, which can move the gradients at and beside Te. In our tests it moved some heavy elements' by next to nothing, and Bi's in Bi₂Se₃ by over half.", "The remaining notes are on the crystal's structure and ground state.", "The gap in r²SCAN is typically 20 to 30% too narrow, by our tests."], "structure": {"cell": {"a": 13.821, "b": 6.062, "c": 8.679}, "sites": [["Rb", "4c", 0.1338, 0.25, 0.0045], ["Y", "4c", 0.4073, 0.25, 0.7875], ["Te", "4c", 0.1954, 0.25, 0.506], ["Te", "4c", 0.4232, 0.25, 0.2165], ["O", "4c", 0.3273, 0.25, 0.5571], ["O", "4c", 0.4778, 0.25, 0.0203], ["O", "8d", 0.0081, 0.5143, 0.8003], ["O", "8d", 0.1985, 0.0131, 0.3691]], "relaxed_in": "r²SCAN", "starting_structure": "a measured one from the Crystallography Open Database"}, "values": {"sites": {"Rb": {"Vzz_1e21_V_per_m2": 4.04, "asymmetry": 0.15, "Vzz_axis": "at 37° to its shortest bond (to O)", "isotope": "87Rb", "quadrupole_coupling_size_MHz": 13.1, "highest_NQR_line_MHz": 6.55}, "Y": {"Vzz_1e21_V_per_m2": 1.85, "asymmetry": 0.3}, "Te1": {"Vzz_1e21_V_per_m2": -41.2, "asymmetry": 0.09}, "Te2": {"Vzz_1e21_V_per_m2": -43.3, "asymmetry": 0.04}, "O1": {"Vzz_1e21_V_per_m2": 9.74, "asymmetry": 0.04, "isotope": "17O", "quadrupole_coupling_size_MHz": 6.03, "highest_NQR_line_MHz": 1.81}, "O2": {"Vzz_1e21_V_per_m2": 10.0, "asymmetry": 0.14, "isotope": "17O", "quadrupole_coupling_size_MHz": 6.21, "highest_NQR_line_MHz": 1.86}, "O3": {"Vzz_1e21_V_per_m2": 10.7, "asymmetry": 0.12, "isotope": "17O", "quadrupole_coupling_size_MHz": 6.63, "highest_NQR_line_MHz": 1.98}, "O4": {"Vzz_1e21_V_per_m2": 10.7, "asymmetry": 0.12, "isotope": "17O", "quadrupole_coupling_size_MHz": 6.65, "highest_NQR_line_MHz": 1.99}}}, "ground_state": {"method": "r²SCAN", "program": "dft", "energy_above_hull_meV_per_atom": 0, "magnetic_order": "none"}, "run_times": {"this_property": ["r²SCAN single point with electric field gradients (40 atoms, 60 k-points): 17 s on 16 vCPUs (AMD EPYC)."]}}